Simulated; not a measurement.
{"fragment": "Sc(Me-amd)2", "formula": "ScC8H18N4", "abbreviations": {"Me-amd": "N,N'-dimethylacetamidinate, C4H9N2"}, "face": "Al₃Sc(111)", "about": "Part of a network of reactions for the thermal atomic layer deposition of Al3Sc on itself. The slab was cut from the crystal at rev-vdW-DF2's lattice (a = 4.094 Å), and is 7.3 Å thick, with its lowest 50% of atoms held and Al and Sc outermost. In rev-vdW-DF2 it had the lowest surface energy of 9 endings of 5 low-index faces that aren't polar, each in its smallest cell, at chemical potentials midway between those of the film's equilibria with its two neighbouring solids. In rev-vdW-DF2's tests of this slab with Cl, CO and an adatom, a finer k-mesh than the energies' moved an energy of adsorption by up to 0.03 eV (2.3%), a wider cell (where the site was the same) by 0.04 eV (2.8%), and more held layers by 0.11 eV (7.6%), where the percentages are of those energies' mean size.", "method": "Plane-wave PAW DFT. rev-vdW-DF2 made the structures and vibrations, from starts that learned potentials proposed, and r²SCAN+rVV10, optB88-vdW and RPBE are single points on those structures. optB88-vdW is close kin to rev-vdW-DF2, so their agreement shows little, and RPBE has no dispersion, so it binds large fragments too weakly. A star marks what is adsorbed. Each fragment is alone in its cell on a clean face, where a film that grows is crowded and rough. Energies are electronic, with no zero-point energy unless they say so. The slab is Al84Sc28, with its lowest 56 atoms held, in a cell of 2.03 nm² by 25 Å, with a dipole correction. Its k-mesh is 2×2 shifted for structures and 2×2 shifted for energies, which are extrapolated from a Gaussian smearing of 0.2 eV. Each energy had a search for lower electronic states. rev-vdW-DF2's also tested for a magnet, and the other methods have spin only where it found one. Free molecules and solids were relaxed in rev-vdW-DF2 too, in cells and meshes of their own, and each method has one cutoff for them and the slab. Atoms count as bonded within 1.22 times the sum of their covalent radii plus 0.1 Å, and hollows of different stacking aren't told apart. Wavenumbers are with the slab held still, so by the reduced mass the stretch of a bond to one of its atoms is too low, by up to about half where that atom is much the lighter.", "search": "The learned potential PET-MAD relaxed 112 starts, which were made by docking it at random sites. It then tried 96 changes to the lowest. Another learned potential relaxed 144 more starts. DFT relaxed 4 of the proposed structures.", "known_errors": ["Against 9 binding energies of H, O and small molecules on Ru, Rh and Ir, derived from measurements, the mean absolute error was 0.33 eV (29% of the mean size) in rev-vdW-DF2, 0.49 (43%) in r²SCAN+rVV10, 0.33 (29%) in optB88-vdW and 0.29 (25%) in RPBE. In rev-vdW-DF2, all of them were too strong. RPBE's error is mostly that of NH₃ and two alkanes, which it binds too weakly or not at all. In rev-vdW-DF2, 7 differences between them of over 0.2 eV (0.61 on average) were 25% off, and 100% had the right sign. So rev-vdW-DF2 missed our pass mark (0.2 eV and 25%, with differences under 50% off and 85% right in sign). Trends between faces are barely tested. No measured case had a halogen, a precursor or a large ligand, or was on Mo or a compound.", "In all 26 whole reactions that were checked against tabulated enthalpies (of metal halides, carbonyls and RuO₄), all four methods put the way from the gaseous precursor to the film too far uphill, by a mean 1.6 to 1.9 eV a molecule (47% to 57% of the mean size). Their spread doesn't show this error, and how it's shared among the steps is unknown.", "A random 75 early fragments were searched again, about three times as hard and from another seed. In rev-vdW-DF2 that found a state over 0.1 eV lower (3% of a mean formation energy) in 6 of them, by at most 0.8 eV. The larger ones among them had had about 50 to 65 starts on PET-MAD, where later ones have 112."], "formation_energy_eV": {"reaction": "Sc(solid) + 8 CH4(g) + 4 NH3(g) → Sc(Me-amd)2* + 13 H2(g)", "rev-vdW-DF2": 4.29, "r²SCAN+rVV10": 5.24, "optB88-vdW": 3.89, "RPBE": 7.76, "range": "3.87 eV, 73% of their mean size (1.35 eV without RPBE)", "signs": "agree"}, "in_rev-vdW-DF2": {"bonded": "Sc to 3 Al and 1 Sc; N to 1 Sc", "bonds_to_the_slab_Å": {"Sc1–Al(s)": [2.9, 2.95, 3.25], "Sc1–Sc(s)": [3.46], "N27–Sc(s)": [2.32]}, "own_bonds_Å": {"Sc1–N6": 2.16, "C2–N6": 1.45, "Sc1–C7": 2.52, "N6–C7": 1.34, "C7–C8": 1.5, "Sc1–N12": 2.15, "C7–N12": 1.34, "N12–C13": 1.45, "Sc1–N21": 2.17, "C17–N21": 1.45, "Sc1–C22": 2.65, "N21–C22": 1.31, "C22–C23": 1.5, "Sc1–N27": 2.34, "C22–N27": 1.38, "N27–C28": 1.48}, "bader_charge_e": 0.34, "bader_charges_e": {"Sc1": 1.74, "C2": 0.35, "N6": -1.21, "C7": 0.95, "C8": 0.0, "N12": -1.2, "C13": 0.35, "C17": 0.34, "N21": -1.23, "C22": 0.96, "C23": 0.0, "N27": -1.22, "C28": 0.3}, "work_function_eV": {"clean": 4.43, "with_it": 3.6}, "d_band_centre_of_the_bonded_atoms_when_clean_eV": 1.96, "largest_move_of_a_slab_atom_Å": 0.33, "wavenumbers_cm-1": "26 36 45 48 64 68 74 82 89 98 105 132 140 142 149 165 173 182 210 223 234 248 258 272 296 337 344 350 383 513 535 538 558 561 601 786 787 934 936 998 1002 1017 1046 1074 1076 1084 1085 1104 1109 1131 1132 1138 1192 1305 1340 1345 1368 1385 1390 1398 1405 1408 1412 1419 1431 1432 1436 1440 1440 1442 1447 1450 1456 1485 1538 2869 2875 2885 2900 2922 2923 2926 2943 2947 2956 2986 3000 3003 3005 3007 3011 3045 3062", "poses_and_their_eV_above_it_on_the_structures_mesh": [["Sc to 3 Al and 1 Sc; N to 1 Sc", 0.0], ["Sc to 3 Al and 1 Sc; N to 1 Sc", 0.07], ["Sc to 3 Al and 2 Sc; N to 1 Sc (×2)", 0.16]], "structure_Å": "Sc1 0.00 0.00 2.34; C2 -1.87 -2.54 3.69; H3 -1.13 -3.28 3.35; H4 -2.11 -2.78 4.74; H5 -2.78 -2.69 3.08; N6 -1.30 -1.22 3.55; C7 -2.03 -0.12 3.83; C8 -3.47 -0.22 4.24; H9 -3.87 0.74 4.61; H10 -3.61 -0.98 5.02; H11 -4.08 -0.53 3.38; N12 -1.39 1.03 3.62; C13 -2.06 2.31 3.75; H14 -2.34 2.52 4.80; H15 -1.39 3.11 3.42; H16 -2.97 2.38 3.13; C17 2.73 -1.63 3.57; H18 2.14 -2.55 3.40; H19 3.71 -1.77 3.08; H20 2.88 -1.52 4.65; N21 2.00 -0.50 3.00; C22 2.44 0.73 3.09; C23 3.65 1.15 3.87; H24 4.15 2.00 3.39; H25 4.36 0.32 3.96; H26 3.36 1.45 4.89; N27 1.66 1.66 2.43; C28 1.57 2.97 3.10; H29 0.85 3.60 2.56; H30 1.21 2.86 4.14; H31 2.53 3.51 3.11; Sc(s) 1.79 1.97 0.13; Al(s) 1.29 -0.88 -0.16; Al(s) -1.44 -1.76 0.01; Al(s) -0.96 1.11 -0.16"}, "run_times": ["a search for a fragment's poses with the learned potential PET-MAD (143 atoms): 1,782 s on 16 vCPUs (AMD EPYC).", "relaxations with a learned potential, and not DFT (143 atoms): 37 s on one shared H100.", "rev-vdW-DF2 relaxation of a slab, 5 runs (112 to 143 atoms): 53 to 597 s each on 16 vCPUs (AMD EPYC, Intel Xeon).", "rev-vdW-DF2 single point on a slab, with a search for lower electronic states, 3 runs (112 to 143 atoms): 30 to 330 s each on 16 vCPUs (AMD EPYC).", "r²SCAN+rVV10 single point on a slab, with a search for lower electronic states, 2 runs (112 to 143 atoms): 126 to 169 s each on 16 vCPUs (AMD EPYC).", "optB88-vdW single point on a slab, with a search for lower electronic states, 2 runs (112 to 143 atoms): 43 to 65 s each on 16 vCPUs (AMD EPYC).", "RPBE single point on a slab, with a search for lower electronic states, 2 runs (112 to 143 atoms): 31 to 52 s each on 16 vCPUs (AMD EPYC).", "rev-vdW-DF2 force constants of an adsorbate by finite differences in the DFT code, 6 runs (143 atoms): 1,053 to 1,394 s each on 16 vCPUs (AMD EPYC)."]}